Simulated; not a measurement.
{"formula": "LiPdPt6", "space_group": "Fm-3m", "property": "relaxed structure and formation energy", "method": {"name": "r²SCAN", "program": "our DFT code", "known_error": "On alloys and other crystals with few anions or none in our tests, it missed measured formation enthalpies by 0.05 eV per atom and volumes by 1.5% on average. Its competing phases and elements may have used any of our builds. Put on one zero, their energies agreed within 0.13 meV per atom in nine of ten, but about one magnetic run in fifty ended in another state."}, "notes": ["A learned potential took the relaxation's first steps, and DFT finished it. No distortion of lower symmetry was looked for, except any that an order of spins or orbitals brings, so the crystal may be unstable against one.", "The values with spin–orbit coupling rest on a further run, with no atom moved. All the others leave it out. In our tests on six compounds, our DFT code and VASP differed by 0.01 eV per atom on average in the coupling's effect on the formation energy.", "The hull is built from a list of measured and predicted phases of these elements, in the same method. Most of those were relaxed by a learned potential and then loosely by DFT, which in a few left the potential's cell as it was.", "In our tests the cohesive energies of 22 transition metals missed by 0.4 eV per atom on average, and a compound carries its elements' errors in proportion.", "The states at the Fermi level are averaged over about 0.1 eV.", "The formation energy is relative to bcc Li, fcc Pd (ferromagnetic in r²SCAN, unlike the real metal; the moments lower that metal by about 10 meV per Pd atom) and fcc Pt.", "Our list of phases has no other structure of this formula, so none was compared."], "structure": {"cell": {"a": 7.782}, "sites": [["Li", "4a", 0, 0, 0], ["Pd", "4b", 0.5, 0.5, 0.5], ["Pt", "24d", 0, 0.25, 0.25]], "relaxed_in": "r²SCAN", "before_relaxation": {"source": "a calculated one from the Open Quantum Materials Database", "space_group": "Fm-3m", "cell": {"a": 7.854}, "sites": [["Li", "4a", 0, 0, 0], ["Pd", "4b", 0.5, 0.5, 0.5], ["Pt", "24d", 0, 0.25, 0.25]]}}, "values": {"formation_energy_eV_per_atom": -0.265, "energy_above_hull_meV_per_atom": 0, "cohesive_energy_eV_per_atom": 5.23, "band_gap_eV": 0.0, "states_at_fermi_level_per_eV_per_atom": 1.05, "unenhanced_sommerfeld_coefficient_mJ_per_K2_per_mol_of_atoms": 2.47, "density_g_per_cm3": 18.1, "volume_Å3_per_atom": 14.73, "magnetic_order": "none", "formation_energy_with_spin_orbit_eV_per_atom": -0.252, "band_gap_with_spin_orbit_eV": 0.0, "states_at_fermi_level_with_spin_orbit_per_eV_per_atom": 1.03, "dimensions_of_bonding": 3, "is_polar": false, "nearest_neighbours_Å": {"Li–Pt": 2.75, "Pd–Pt": 2.75, "Pt–Pt": 2.75}, "neighbours": {"Li": "12 Pt at 2.75 Å [cuboctahedron]", "Pd": "12 Pt at 2.75 Å [cuboctahedron]", "Pt": "8 Pt at 2.75 Å, 2 Li at 2.75 Å and 2 Pd at 2.75 Å [cuboctahedron]"}, "shortest_distances_of_other_pairs_Å": {"Li–Pd": 3.89}, "lowest_mixture_of_other_formulas": [{"formula": "LiPt7", "space_group": "Fm-3m", "share_of_atoms": 0.5, "formation_energy_eV_per_atom": -0.272, "structure_is_from": "the Materials Project"}, {"formula": "LiPd2Pt5", "space_group": "I4/mmm", "share_of_atoms": 0.5, "formation_energy_eV_per_atom": -0.257, "structure_is_by_analogy": true}], "energy_above_that_mixture_meV_per_atom": -1}, "notes_on_the_results": {"notes": ["The relaxed crystal is itself among the listed phases, one from OQMD.", "No lower state came from starting with parallel or opposed spins."]}, "run_times": {"relaxation_and_ground_state": ["The learned potential PET-MAD, first guess at the structure, which DFT may not use (8 atoms): 14 s on 4 vCPUs (Intel Xeon).", "Our DFT code, r²SCAN single point, 12 runs (8 atoms): from 4 s to 20 s (both of those: 7×7×7 k-mesh, spin-polarised, light settings) on 4 vCPUs, summing to 1.9 min.", "Our DFT code, r²SCAN single point, 3 runs (16 atoms, spin-polarised, light settings): from 11 s (216 k-points) to 14 s (256 k-points) on 16 vCPUs (AMD EPYC), summing to 36 s.", "Our DFT code, r²SCAN relaxation (8 atoms, 7×7×7 k-mesh, 5 steps): 11 s on 4 vCPUs (AMD EPYC).", "Our DFT code, r²SCAN single point with band energies (8 atoms, 7×7×7 k-mesh, bands at 72 k-points): 11 s on 4 vCPUs (Intel Xeon 6975P-C).", "Our DFT code, r²SCAN single point with density of states (8 atoms, 6×6×6 k-mesh, 12×12×12 k-mesh for the density of states): 14 s on 4 vCPUs (Intel Xeon Platinum 8488C).", "Our DFT code, r²SCAN+SOC single point with density of states (8 atoms, 6×6×6 k-mesh, 12×12×12 k-mesh for the density of states): 30 s on 4 vCPUs (Intel Xeon Platinum 8488C).", "Together these used 22 vCPU-minutes."]}}